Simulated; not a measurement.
{"formula": "Na3CePu2S6", "space_group": "C2/m", "property": "band gap", "method": {"name": "HSE06, without phonons or spin–orbit coupling", "program": "dft", "known_error": "We have no test on such magnets, and in our tests on four magnetic dioxides of actinides HSE06 missed the measured gap by 0.3 eV on average."}, "notes": ["The least direct gap is taken within one spin.", "Spin–orbit coupling, which is left out, splits a partly filled f shell, and may change this gap markedly.", "Coordinates of k are in the reciprocal axes of the conventional cell.", "The remaining notes are on the crystal's structure and ground state.", "r²SCAN leaves the 4f electron of trivalent Ce at the Fermi level, which can make an insulator a metal. A partly filled 4f shell has several states in r²SCAN, and a calculation can end in one that is up to 0.1 eV per atom above the lowest.", "A partly filled 5f shell has several states in r²SCAN, and a calculation can end in one that is up to 0.1 eV per atom above the lowest, with another gap and another ranking of the magnetic orders.", "r²SCAN puts the filled 5f levels of plutonium too high and the empty ones too low, so the real gap may be much wider than r²SCAN's.", "r²SCAN can choose the wrong magnetic order, or give one to a crystal that really has none."], "caution": "The crystal's structure or ground state is in some doubt; see the notes after the results.", "values": {"band_gap_eV": 2.08, "gap_type": "indirect", "valence_top_at": "Γ", "conduction_bottom_at": "zone-boundary point k = (0.5, 0.5, −0.5)", "least_direct_gap_eV": 2.5, "least_direct_gap_at": "Γ", "band_gap_with_spin_orbit_eV": null}, "structure": {"cell": {"a": 7.107, "b": 12.404, "c": 7.01, "beta": 109.89}, "sites": [["Na", "2a", 0, 0, 0], ["Na", "4g", 0, 0.3328, 0], ["Ce", "2d", 0, 0.5, 0.5], ["Pu", "4h", 0, 0.1666, 0.5], ["S", "4i", 0.2393, 0, 0.7331], ["S", "8j", 0.246, 0.3314, 0.7319]], "relaxed_in": "r²SCAN", "starting_structure": "a calculated one from the Alexandria database"}, "ground_state": {"method": "r²SCAN", "program": "dft", "energy_above_hull_meV_per_atom": 0, "band_gap_eV": 0.25, "band_gap_with_spin_orbit_eV": 0.32, "magnetic_order": "ferromagnetic", "kind_of_order_is_decided_in_this_method": false}, "notes_on_the_results": {"notes": ["Both edges belong to the majority spin.", "HSE06 with spin–orbit coupling isn't set up here for magnets. The change that the coupling makes in r²SCAN would leave a gap of 2.15 eV, but what it does to this partly filled shell there needn't hold in HSE06.", "The remaining notes are on the crystal's structure and ground state.", "The ground state's moments on plutonium are the spins alone, without the orbital moments that spin–orbit coupling brings. The real moments on plutonium, and their order, may be quite different, or they may vanish.", "The magnetic order is undecided, since the lowest states are too close to rank with confidence.", "The gap depends on the order: in r²SCAN and on the same k-points, another state, with a net moment of 1.0 μB per formula unit, has a gap that is 0.12 eV wider."]}, "run_times": {"this_property": ["HSE06 single point with band energies, 2 runs (12 atoms, 3×3×3 k-mesh, bands at 6 k-points, spin-polarised): 2.5 to 9.5 min each on 16 vCPUs (AMD EPYC).", "PBEsol+U single point, 2 runs (12 atoms, 8 k-points, spin-polarised): 15 to 95 s each on 4 vCPUs (Intel Xeon).", "PBEsol+U search for the lowest filling of the orbitals (12 atoms, 8 k-points, spin-polarised, light settings): 2.6 min on 4 vCPUs (Intel Xeon).", "Together these used 3.5 vCPU-hours."]}}